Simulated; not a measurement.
{"formula": "CuF", "space_group": "I4_1/amd", "property": "spin–orbit splittings at the band edges", "method": {"name": "r²SCAN with spin–orbit coupling", "program": "dft", "known_error": "In our tests on 11 semiconductors with no atom heavier than tellurium, r²SCAN's split-off energies were typically 5% under the measured ones (in Carrier and Wei, arXiv:cond-mat/0403409), while its gaps are usually too narrow, and its spin splittings have had only one test against measurement (Sakano et al., arXiv:1205.3005)."}, "notes": ["The bands, and so the gap, were made self-consistent with spin–orbit coupling, with no atom moved.", "The crystal has an inversion, which with time reversal keeps every level twofold, so no band's spins are split.", "The remaining notes are on the crystal's structure and ground state.", "r²SCAN puts Cu's and Ag's filled d levels too high, so such a compound's gap is typically 1 to 2 eV too narrow, and can close."], "values": {"r²SCAN_gap_without_the_coupling_eV": 1.32, "r²SCAN_gap_with_the_coupling_eV": 1.3, "valence_top_at": "Γ", "conduction_bottom_at": "Γ", "valence_spin_splitting_meV": 0, "valence_spin_splitting_coefficient_α_eV_Å": 0, "conduction_spin_splitting_meV": 0, "conduction_spin_splitting_coefficient_α_eV_Å": 0}, "structure": {"origin_choice": 2, "cell": {"a": 5.41, "c": 7.54}, "sites": [["Cu", "8c", 0, 0, 0], ["F", "8e", 0, 0.25, 0.1669]], "relaxed_in": "r²SCAN", "starting_structure": "a calculated one from the Open Quantum Materials Database"}, "ground_state": {"method": "r²SCAN", "program": "dft", "energy_above_hull_meV_per_atom": 244, "magnetic_order": "none"}, "notes_on_the_results": {"notes": ["Without the coupling, the valence edge at Γ has three levels within 211 meV. With it, the second pair of levels there lies 205 meV lower than the first, and the third 272 meV lower. The closest fit to one threefold level has a split-off energy of 126 meV, with the reverse of the coupling's sign in p orbitals. That doesn't count as a value, since unrelated levels can fit an energy so far under their spread by chance.", "Without the coupling, the conduction edge isn't a threefold level that lies clear of the other bands, so it gets no split-off energy."]}, "run_times": {"this_property": ["r²SCAN+SOC single point with band energies (8 atoms, 75 k-points, with a search for the band edges over many further k-points): 8 s on 16 vCPUs (Intel Xeon)."]}}